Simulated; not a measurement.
{"formula": "Sr2Pd3GaSn4", "space_group": "P-4m2", "property": "relaxed structure and formation energy", "method": {"name": "r²SCAN", "program": "dft", "known_error": "On alloys and other crystals with few anions or none in our tests, it missed measured formation enthalpies by 0.05 eV per atom and volumes by 1.5% on average. Its competing phases and elements may have used any of our builds. Put on one zero, their energies agreed within 0.13 meV per atom in nine of ten, but about one magnetic run in fifty ended in another state."}, "notes": ["A learned potential took the relaxation's first steps, and DFT finished it. No distortion of lower symmetry was looked for, except any that an order of spins or orbitals brings, so the crystal may be unstable against one.", "The values with spin–orbit coupling rest on a further run, with no atom moved. All the others leave it out.", "The hull is built from a list of measured and predicted phases of these elements, in the same method. Most of those were relaxed by a learned potential and then loosely by DFT, which in a few left the potential's cell as it was.", "In our tests the cohesive energies of 22 transition metals missed by 0.4 eV per atom on average, and a compound carries its elements' errors in proportion.", "The states at the Fermi level are averaged over about 0.1 eV.", "A label such as Pd1 counts that element's sites, in the structure's order.", "Our list of phases has no other structure of this formula, so none was compared.", "r²SCAN puts grey tin, the reference for Sn, about 0.1 eV per atom too far below white tin, the metal (against the real difference in Mehl et al., arXiv:2010.07168). So a metal's formation energy can be about 0.1 eV too high for each Sn atom, as our fit to measured intermetallics also finds, with a wide scatter. That changes its energy above the hull only where elemental Sn is a competing phase."], "structure": {"cell": {"a": 4.571, "c": 11.26}, "sites": [["Sr", "2g", 0, 0.5, 0.2487], ["Pd", "1a", 0, 0, 0], ["Pd", "2g", 0, 0.5, 0.6288], ["Ga", "1b", 0.5, 0.5, 0], ["Sn", "1c", 0.5, 0.5, 0.5], ["Sn", "1d", 0, 0, 0.5], ["Sn", "2g", 0, 0.5, 0.8646]], "relaxed_in": "r²SCAN", "before_relaxation": {"source": "a calculated one from the Alexandria database", "space_group": "P-4m2", "cell": {"a": 4.591, "c": 11.422}, "sites": [["Sr", "2g", 0, 0.5, 0.2481], ["Pd", "1a", 0, 0, 0], ["Pd", "2g", 0, 0.5, 0.6306], ["Ga", "1b", 0.5, 0.5, 0], ["Sn", "1c", 0.5, 0.5, 0.5], ["Sn", "1d", 0, 0, 0.5], ["Sn", "2g", 0, 0.5, 0.8641]]}}, "values": {"formation_energy_eV_per_atom": -0.669, "energy_above_hull_meV_per_atom": 35, "cohesive_energy_eV_per_atom": 3.85, "band_gap_eV": 0.0, "states_at_fermi_level_per_eV_per_atom": 0.39, "unenhanced_sommerfeld_coefficient_mJ_per_K2_per_mol_of_atoms": 0.92, "density_g_per_cm3": 7.33, "volume_Å3_per_atom": 23.53, "magnetic_order": "none", "formation_energy_with_spin_orbit_eV_per_atom": -0.666, "band_gap_with_spin_orbit_eV": 0.0, "states_at_fermi_level_with_spin_orbit_per_eV_per_atom": 0.39, "dimensions_of_bonding": 3, "is_polar": false, "nearest_neighbours_Å": {"Pd–Sn": 2.65, "Ga–Sn": 2.75, "Sr–Sn": 3.47}, "neighbours": {"Sr": "8 Sn (4 at 3.47 and 4 at 3.64 Å), 6 Pd (4 at 3.51 and 2 at 3.61 Å) and 2 Ga at 3.61 Å [1 more Sn at 4.33 Å]", "Pd1": "4 Sn at 2.75 Å, 4 Ga at 3.23 Å and 4 Sr at 3.61 Å", "Pd2": "5 Sn (1 at 2.65 and 4 at 2.71 Å) and 4 Sr at 3.51 Å", "Ga": "4 Sn at 2.75 Å, 4 Pd at 3.23 Å and 4 Sr at 3.61 Å", "Sn1 and Sn2": "4 Pd at 2.71 Å, 4 Sn at 3.23 Å and 4 Sr at 3.64 Å [distorted cuboctahedron]", "Sn3": "3 Pd (1 at 2.65 and 2 at 2.75 Å), 2 Ga at 2.75 Å and 4 Sr at 3.47 Å"}, "lowest_mixture_of_other_formulas": [{"formula": "SrPdSn2", "space_group": "Cmcm", "share_of_atoms": 0.8, "formation_energy_eV_per_atom": -0.716, "structure_is_by_analogy": true}, {"formula": "PdGa", "space_group": "P2_13", "share_of_atoms": 0.2, "formation_energy_eV_per_atom": -0.656, "structure_is_from": "the Materials Project"}], "energy_above_that_mixture_meV_per_atom": 35}, "notes_on_the_results": {"notes": ["The formation energy is relative to fcc Sr (ferromagnetic in r²SCAN, unlike the real metal; the moments lower that metal by about 8 meV per Sr atom), fcc Pd (ferromagnetic in r²SCAN, unlike the real metal; the moments lower that metal by about 10 meV per Pd atom), α-Ga and grey Sn.", "No lower state came from starting with parallel or opposed spins."]}, "run_times": {"relaxation_and_ground_state": ["The learned potential PET-MAD, first guess at the structure, which DFT may not use (10 atoms): 16 s on 4 vCPUs (AMD EPYC).", "r²SCAN single point, 10 runs: from 16 s (10 atoms, 36 k-points, spin-polarised) to 50 s (20 atoms, 64 k-points, spin-polarised, light settings) on 4 vCPUs (AMD EPYC), summing to 4.7 min.", "r²SCAN single point (20 atoms, 64 k-points, spin-polarised, light settings): 19 s on 16 vCPUs (AMD EPYC).", "r²SCAN relaxation, 2 runs (10 atoms): 17 s (192 k-points, 6 steps) and 31 s (384 k-points, 5 steps) on 16 vCPUs (AMD EPYC).", "r²SCAN single point with band energies (10 atoms, 196 k-points, bands at 93 k-points): 14 s on 16 vCPUs (AMD EPYC).", "r²SCAN single point with density of states (10 atoms, 147 k-points, 1,176-point k-mesh for the density of states): 17 s on 16 vCPUs (AMD EPYC).", "r²SCAN+SOC single point with density of states (10 atoms, 147 k-points, 1,176-point k-mesh for the density of states): 48 s on 16 vCPUs (AMD EPYC).", "Together these used 59 vCPU-minutes."]}}